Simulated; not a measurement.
{"formula": "C6H5Cl2NaO4S", "space_group": "P2_1/c", "property": "point defect", "of": {"defect": "Cl vacancy", "site_is_one_of": [["Cl", "4e", 0.2518, 0.1516, 0.9469], ["Cl", "4e", 0.4213, 0.6908, 0.9216]]}, "method": {"name": "DD-RSH-CAM supercell at one k-point, with the atoms held where r²SCAN+rVV10 left them after a search in PBEsol, and corrected for its size", "program": "VASP 6.6.1, with our DFT code for the band gap and the permittivities, and pydefect 0.10.1 for the correction", "known_error": "Seven anion vacancies' levels were 0.2 eV from measured ones on average."}, "notes": ["Charges from +3 to −1 were calculated, in a supercell of 152 atoms whose images lie 10.8 Å apart. There, at one mean-value k-point, away from Γ, VASP relaxed nine defect structures with PBEsol, and then, with r²SCAN+rVV10, the best at each charge that the defect held. A relaxation stops, often at its first step in the second functional, once it is predicted to gain under 4 meV more in the first or 8 meV in the second, and that gain is counted. One that runs out of steps may have up to 50 meV left. The size correction (after Kumagai and Oba) uses a static permittivity of 3.1 to 4.1 by axis.", "The remaining notes are on the crystal's structure and ground state.", "The gap in r²SCAN+rVV10 is typically 20 to 30% too narrow, by our tests."], "caution": "Some of these results are doubtful; see the notes after them.", "values": {"host_band_gap_eV": 6.72, "stable_charges": [1, 0, -1], "transition_levels": [{"charges": "+1/0", "above_valence_band_eV": 0.45, "below_conduction_band_eV": 6.26}, {"charges": "0/-1", "above_valence_band_eV": 4.92, "below_conduction_band_eV": 1.8}]}, "structure": {"cell": {"a": 16.934, "b": 5.42, "c": 10.642, "beta": 105.64}, "sites": [["Na", "4e", 0.0805, 0.1006, 0.2156], ["H", "4e", 0.0661, 0.1537, 0.9218], ["H", "4e", 0.0855, 0.5738, 0.3496], ["H", "4e", 0.2603, 0.6681, 0.7503], ["H", "4e", 0.408, 0.1355, 0.1158], ["H", "4e", 0.4781, 0.1091, 0.8074], ["C", "4e", 0.2534, 0.5332, 0.1156], ["C", "4e", 0.2933, 0.6824, 0.2198], ["C", "4e", 0.296, 0.162, 0.5784], ["C", "4e", 0.3739, 0.6306, 0.2869], ["C", "4e", 0.3766, 0.2117, 0.6466], ["C", "4e", 0.4159, 0.0665, 0.7522], ["O", "4e", 0.05, 0.0706, 0.8373], ["O", "4e", 0.1058, 0.1395, 0.5616], ["O", "4e", 0.1258, 0.6996, 0.6058], ["O", "4e", 0.1395, 0.63, 0.9012], ["S", "4e", 0.1472, 0.5872, 0.04], ["Cl", "4e", 0.2518, 0.1516, 0.9469], ["Cl", "4e", 0.4213, 0.6908, 0.9216]], "relaxed_in": "r²SCAN+rVV10", "starting_structure": "a measured one from the Crystallography Open Database"}, "ground_state": {"method": "r²SCAN+rVV10", "program": "our DFT code", "energy_above_hull_meV_per_atom": 225, "magnetic_order": "none"}, "notes_on_the_results": {"notes": ["VASP then ran DD-RSH-CAM on three of the defect's structures and on the perfect cell, with the atoms held. Those are the states that were stable in r²SCAN or might become so, and the hybrid hasn't tested any other charge. The valence-band top is the perfect cell's highest level, moved by r²SCAN's step from its k-point to the true top, and the gap of 6.7 eV is DD-RSH-CAM's by our DFT code. DD-RSH-CAM's share of exact exchange falls from 100% at short range to 38% at long range, which is the inverse of the crystal's electronic permittivity, and is half way between at 0.4 Å.", "As the Fermi level rises through the gap, the defect's charge goes from +1 to 0, then −1. (+1/0) lies 0.45 eV above the valence-band top and 6.26 eV below the conduction-band bottom. (0/−1) lies 4.92 eV above the valence-band top and 1.80 eV below the conduction-band bottom.", "Counting from the valence-band top, the study from r²SCAN+rVV10's energies, in HSE06's gap of 4.8 eV, has (0/−1) at 3.71 eV. That puts (0/−1) 1.09 eV below HSE06's conduction-band bottom.", "At a charge of +1, its nearest C (at first 1.74 Å away) moves about 0.3 Å outwards. At a charge of 0, with one unpaired electron and 66% of the atoms' spin on one C, its nearest C (at first 1.74 Å away) moves about 0.1 Å outwards. At a charge of −1, its nearest C (at first 1.74 Å away) moves about 0.05 Å outwards.", "At a charge of +1, DD-RSH-CAM leaves a force of 1.1 eV/Å, net of any in the perfect cell, on an atom, so that state might gain up to some tenths of an eV by relaxing.", "It didn't settle on every site, so a lower one may have been missed.", "In the study in r²SCAN, the last hole at a charge of +1 is bound hardly more deeply, if at all, than one that traps itself in the perfect crystal, which gains perhaps 0.29 eV with its self-interaction avoided. So it may belong or pass to the host, and that charge may not be stable. In our tests on nine oxides of Zn, Cd or main-group metals, DD-RSH-CAM's gap was always wider than the measured one, by 0.7 eV on average. So this gap may be too wide, and levels may lie nearer one edge or both than is given."]}, "run_times": {"this_property": ["Our DFT code, r²SCAN DFPT permittivity and Born charges with their ground state (76 atoms, 15 k-points, further k-points of its own for the field's response): 96 s on 16 vCPUs (Intel Xeon).", "Our DFT code, RPA@r²SCAN dielectric matrix at one q-point with its ground state (76 atoms, 2 k-points, 3,923 empty bands, 100 eV screening cutoff): 13 min on 16 vCPUs (Intel Xeon).", "Our DFT code, DD-RSH-CAM single point (76 atoms, 8 k-points): 4.1 min on 32 vCPUs (Intel Xeon).", "Our DFT code, DD-RSH-CAM's screened stand-in single point with band energies (76 atoms, 8 k-points, bands at 1 k-point): 6.4 min on 32 vCPUs (Intel Xeon).", "Our DFT code, r²SCAN single point, 2 runs (76 atoms): 11 s (15 k-points) and 25 s (48 k-points) on 16 vCPUs (AMD EPYC).", "Our DFT code, r²SCAN single point with band energies, 7 runs (76 atoms): from 18 s (15 k-points, bands at 18 k-points) to 39 s (15 k-points, bands at 48 k-points) on 16 vCPUs (AMD EPYC), summing to 3.2 min.", "Our DFT code, HSE06 single point with band energies (76 atoms, 8 k-points, bands at 1 k-point): 4.8 min on 32 vCPUs (AMD EPYC).", "Our DFT code, r²SCAN DFPT Γ-point phonons, permittivity and Born charges with their ground state (76 atoms, 15 k-points, further k-points of its own for the field's response): 4.4 min on 16 vCPUs (AMD EPYC).", "pydefect, finite-size charge corrections, 9 runs: 2 to 3 s each on 4 vCPUs, summing to 19 s.", "Its runs, timed or not, include those on the perfect crystal, and the semilocal search for the defect's structures."]}}